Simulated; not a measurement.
{"formula": "Y6Ni2S", "space_group": "P2_1/c", "property": "Bader charges", "method": {"name": "r²SCAN, with Bader's analysis of the density", "program": "our DFT code", "known_error": "In our tests on over 100 crystals, our DFT code's and VASP's mean charges of an element differed by 0.01 e in the median, and by about 0.3 e at most, in perchlorates, where our DFT code's match a calculation with all the electrons."}, "notes": ["Sites are numbered by element in the order of the structure's list, and are given only where an element's atoms differ by 0.05 e or more.", "A Bader charge is not an oxidation state: in a salt it's usually smaller, and in an alloy it also counts how the atoms share the space.", "Our own script averages the atoms' charges, and gives any maximum of the density on a bond between two like atoms of a non-metal or metalloid to those atoms.", "Electrons between the atoms, as in an electride, count as an atom's unless the density has a maximum there."], "caution": "The crystal's structure or ground state is in some doubt; see the notes after the results.", "structure": {"cell": {"a": 6.476, "b": 7.038, "c": 11.697, "beta": 121.06}, "sites": [["Y", "4e", 0.0989, 0.0503, 0.2529], ["Y", "4e", 0.2559, 0.6677, 0.0749], ["Y", "4e", 0.4108, 0.1833, 0.0735], ["Ni", "4e", 0.3177, 0.1109, 0.7657], ["S", "2a", 0, 0, 0]], "relaxed_in": "r²SCAN", "starting_structure": "a calculated one from the Alexandria database"}, "values": {"mean_charges_e": {"Y": 1.14, "Ni": -2.54, "S": -1.74}, "charges_of_unlike_sites_e": {"Y1": 1.22, "Y2": 0.96, "Y3": 1.23}, "mean_basin_volumes_Å3": {"Y": 22.2, "Ni": 34.8, "S": 25.8}}, "ground_state": {"method": "r²SCAN", "program": "our DFT code", "energy_above_hull_meV_per_atom": 48, "magnetic_order": "ferromagnetic", "kind_of_order_is_decided_in_this_method": false}, "notes_on_the_results": {"notes": ["The remaining notes are on the crystal's structure and ground state.", "The magnetic order is undecided, since a rougher run with opposed spins, which are slight within the atomic spheres, ended near or below parallel spins and wasn't followed up. DFT often gives a metal weak moments that the real one lacks, so this one's may not be real."]}, "run_times": {"this_property": ["Our DFT code, r²SCAN single point with Bader charges, 2 runs (18 atoms, 216 k-points, spin-polarised): 2.8 to 9.9 min each on 16 vCPUs (Intel Xeon)."]}}